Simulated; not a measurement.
{"formula": "Sn(PF6)F", "space_group": "P1", "property": "point defect", "of": {"defect": "interstitial Sn"}, "method": {"name": "r²SCAN+rVV10 supercell at one k-point, searched from several starting structures in PBEsol, corrected for its size, and set against HSE06's band edges", "program": "VASP 6.6.1, with our DFT code for the band edges and the permittivity, and pydefect 0.10.1 for the correction"}, "notes": ["Charges from +4 to −2 were calculated, in a supercell of 90 atoms whose images lie 10.4 Å apart. There, at one mean-value k-point, away from Γ, VASP relaxed 25 defect structures with PBEsol, and then, with r²SCAN+rVV10, the best at each charge that the defect held. A relaxation stops, often at its first step in the second functional, once it is predicted to gain under 4 meV more in the first or 8 meV in the second, and that gain is counted. One that runs out of steps may have up to 50 meV left. The size correction (after Kumagai and Oba) uses a static permittivity of 10.9 to 17.9 by axis.", "Each charge's spin was chosen at a k-point that splits degenerate levels, and in PBEsol unless another came close there, so a higher one may be the true one. Only its likeliest places were calculated, so a lower one may have been missed. Only the nearest neighbours are listed, so longer bonds may be left out.", "The remaining notes are on the crystal's structure and ground state.", "The gap of a halide in r²SCAN+rVV10 is typically 25 to 35% too narrow, by our tests."], "caution": "Some of these results are doubtful; see the notes after them.", "values": {"stable_charges": null, "transition_levels": null, "formation_energy_with_fermi_level_at_valence_band_top_eV": null, "formation_energy_with_fermi_level_in_mid_gap_eV": null}, "structure": {"cell": {"a": 4.697, "b": 6.998, "c": 7.218, "alpha": 105.32, "beta": 103.42, "gamma": 90.5}, "sites": [["Sn", "1a", 0, 0, 0], ["Sn", "1a", 0.3491, 0.6933, 0.597], ["P", "1a", 0.5954, 0.5394, 0.0864], ["P", "1a", 0.887, 0.158, 0.5167], ["F", "1a", 0.0279, 0.9495, 0.4279], ["F", "1a", 0.0847, 0.1621, 0.7375], ["F", "1a", 0.1533, 0.2774, 0.4795], ["F", "1a", 0.3365, 0.4197, 0.1269], ["F", "1a", 0.3923, 0.5331, 0.8649], ["F", "1a", 0.4656, 0.7466, 0.1751], ["F", "1a", 0.5396, 0.9243, 0.868], ["F", "1a", 0.627, 0.0338, 0.5547], ["F", "1a", 0.6955, 0.1438, 0.2962], ["F", "1a", 0.7233, 0.3342, 0.9894], ["F", "1a", 0.7583, 0.3624, 0.6064], ["F", "1a", 0.8007, 0.5497, 0.301], ["F", "1a", 0.8573, 0.6612, 0.0399], ["F", "1a", 0.986, 0.7701, 0.7274]], "relaxed_in": "r²SCAN+rVV10", "starting_structure": "a guess, made by putting other elements into another crystal's structure, and relaxing or resizing it with learned potentials"}, "ground_state": {"method": "r²SCAN+rVV10", "program": "our DFT code", "energy_above_hull_meV_per_atom": 0, "magnetic_order": "none"}, "notes_on_the_results": {"notes": ["The band edges are HSE06's, by our DFT code, 6.2 eV apart. Aligned by the mean electrostatic potential, HSE06's valence-band top lies 0.47 eV below r²SCAN+rVV10's, and its conduction-band bottom 0.40 eV above r²SCAN+rVV10's, whose gap is 5.38 eV with the supercell's settings. These values leave out spin–orbit coupling, which narrows the ground state's gap by 0.05 eV. Unless it is said below, a deep level stays put while those edges move, so its depth changes by that edge's shift.", "The defect's levels aren't settled, since at a charge of 0 and −1 the whole cell rearranged. Started from the same rearrangement, the perfect supercell gains nothing that matters in PBEsol, so the rearrangement is the defect's own, and reaches too far for this cell.", "The study goes on without counting those runs of the defect, so none of the numbers below is settled. That leaves no calculated state at a charge of 0 and −1, though one there may be stable. It may lie far lower, so any formation energy below may be far too high, and any charge beyond those that were calculated is a guess. As the Fermi level rises through the gap, the defect's charge goes from +4 to +2, then +1, then 0. (+4/+2) lies 1.38 eV above the valence-band top and 4.86 eV below the conduction-band bottom. It takes more than one electron at once (negative U), and there the charge +3 lies 0.13 eV higher. (+2/+1) lies 3.61 eV above the valence-band top and 2.64 eV below the conduction-band bottom. (+1/0) isn't settled: at a charge of 0, a state that holds its electron may be missing. It isn't known whether the defect can turn negative.", "At a charge of +2, it has 4 F at 2.08 to 2.48 Å, and one Sn atom has moved 1.4 Å away from it. At a charge of +1, with one unpaired electron and 81% of the atoms' spin on three Sn, it has 3 F at 2.11 to 2.55 Å, and one Sn atom has moved 1.2 Å away from it. At a charge of +4, it has 5 F at 1.93 to 2.23 Å, and 2 Sn atoms have moved 1.2 Å away from it.", "Formation energy, not settled: 2.67 eV with the Fermi level in mid-gap (−6.34 eV at the valence-band top and 6.19 eV or less at the conduction-band bottom), under the conditions of growth that favour the defect most, with a chemical potential, counted from the element at 0 K, of −0.38 eV for Sn, in equilibrium with elemental P and solid SnF₂ from the Materials Project. Under the conditions that favour it least, it costs 1.57 eV more. Where the energy is below zero, the defect would form until it had moved the Fermi level.", "At a charge of +1 the defect can capture a hole from the valence-band top, which frees 3.61 eV. Its luminescence isn't settled, since its levels aren't, so these numbers are only for information. The atoms then move, by 13.8 amu^½ Å in mass-weighted distance, and give 1.16 eV to phonons, so the emission peaks at 2.44 eV. Of that relaxation, 0.53 eV is the correction for the cell's size, mostly for the ions' polarisation beyond it. The motion and its forces are only those within the cell. By the forces that set off that motion, the phonons' mean energy is 47 meV, and so the Huang–Rhys factor is 25. That makes the band 0.55 eV wide at half its height in the cold, and 0.65 eV at 300 K. The two states' parabolas cross 1.3 eV up, which is the classical barrier to capture without light. Any error in HSE06's gap passes into these energies.", "At a charge of +2, +1, 0, −1 and −2 at least one starting structure didn't settle, or rearranged the whole cell, and is left out.", "These further numbers aren't settled. States at a charge of 0 and −1 aren't counted, since the whole cell rearranged. If they are counted, then by r²SCAN+rVV10's own states, at +4, +3, +2, +1, 0 and −1, the metastable (+1/0) lies 2.84 eV below the conduction-band bottom, (+2/0) lies 2.74 eV below the conduction-band bottom and (0/−1) lies 0.34 eV below the conduction-band bottom."], "on_the_method": {"known_error": "This sort of defect wasn't checked systematically, but donors' levels deeper than 0.1 eV were 0.4 eV from measured ones on average, and anion vacancies' 0.6 eV; formation energies were 0.5 eV off for Schottky and Frenkel pairs, nearly all in halides, and a like calculation of neutral oxygen vacancies was 0.8 eV off."}}, "run_times": {"this_property": ["Our DFT code, r²SCAN single point (18 atoms, 45 k-points): 16 s on 4 vCPUs (AMD EPYC).", "Our DFT code, r²SCAN single point (18 atoms, 200 k-points): 14 s on 16 vCPUs (AMD EPYC).", "Our DFT code, r²SCAN single point with band energies, 3 runs (18 atoms, 45 k-points): from 6 s (bands at 30 k-points) to 20 s (bands at 170 k-points) on 16 vCPUs, summing to 37 s.", "Our DFT code, HSE06 single point with band energies (18 atoms, 36 k-points, bands at 2 k-points): 2.1 min on 16 vCPUs (Intel Xeon).", "Our DFT code, r²SCAN single point with band energies (18 atoms, 96 k-points, bands at 4 k-points): 6 s on 16 vCPUs (AMD EPYC).", "Our DFT code, r²SCAN DFPT Γ-point phonons, permittivity and Born charges with their ground state (18 atoms, 45 k-points, further k-points of its own for the field's response): 96 s on 16 vCPUs (Intel Xeon).", "pydefect, finite-size charge corrections, 27 runs: 2 to 4 s each on 4 vCPUs, summing to 73 s.", "Its runs, timed or not, include those on the perfect crystal, and any on an element, but not those behind its hull of competing phases."]}}